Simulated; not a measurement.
{"formula": "W5Mo7", "space_group": "C2/m", "property": "electric field gradients and quadrupole couplings", "method": {"name": "r²SCAN", "program": "dft", "known_error": "In our tests on 74 crystals, 83 quadrupole couplings of various elements lay typically 10% from the measured ones, and within 25% four times in five, though small ones can be far off."}, "notes": ["Spin–orbit coupling is left out, which can move the gradients at and beside W. In our tests it moved some heavy elements' by next to nothing, and Bi's in Bi₂Se₃ by over half."], "caution": "Some of these results are doubtful; see the notes after them.", "structure": {"cell": {"a": 13.404, "b": 3.157, "c": 8.933, "beta": 90.02}, "sites": [["W", "2a", 0, 0, 0], ["W", "4i", 0.1666, 0, 0.2495], ["W", "4i", 0.3334, 0, 0.4996], ["Mo", "2c", 0, 0, 0.5], ["Mo", "4i", 0.1667, 0, 0.7502], ["Mo", "4i", 0.3334, 0, 0.0002], ["Mo", "4i", 0.5001, 0, 0.2502]], "relaxed_in": "r²SCAN", "starting_structure": "a calculated one from the Alexandria database"}, "values": {"sites": null}, "ground_state": {"method": "r²SCAN", "program": "dft", "energy_above_hull_meV_per_atom": 5, "magnetic_order": "none"}, "notes_on_the_results": {"notes": ["The gradients are for atoms at rest. Vzz is the tensor's principal value of largest size, in 10²¹ V/m², and η its asymmetry. C_Q is the size of eQVzz/h, for ⁹⁵Mo, which has spin 5/2 and Q = −22 mb (Stone, IAEA, INDC(NDS)-0833, 2021). A site's number counts its element's sites in the structure's order. None is given as a value, since a gradient at Mo didn't settle.", "At Mo1, Vzz = +1.71 at 37° to its shortest bond (to Mo) and η = 0.49, so ⁹⁵Mo has C_Q = 0.910 MHz and its highest NQR line at 0.262 MHz.", "At Mo2, Vzz = +0.78 at 54° to its shortest bond (to Mo) and η = 0.33, so ⁹⁵Mo has C_Q = 0.416 MHz and its highest NQR line at 0.122 MHz. A coarser mesh of k-points changes it by 6%.", "At Mo3, Vzz = +0.48 at 48° to its shortest bond (to Mo) and η = 0.09, so ⁹⁵Mo has C_Q = 0.254 MHz and its highest NQR line at 0.076 MHz. A coarser mesh of k-points changes it by 7%.", "The gradient at Mo4 didn't settle, since its Vzz of about −0.21 changes by 0.08 on a coarser mesh of k-points.", "By Löwdin's projections, Mo1's d orbitals hold 5.27 electrons, and dxy + dx²−y² − (dxz + dyz)/2 − dz² is +0.05, with z along the axis of Vzz; Mo2's d orbitals hold 5.27 electrons, and dxy + dx²−y² − (dxz + dyz)/2 − dz² is +0.02, with z along the axis of Vzz; Mo3's d orbitals hold 5.27 electrons, and dxy + dx²−y² − (dxz + dyz)/2 − dz² is +0.01, with z along the axis of Vzz. These counts move charge from anions to cations, so they compare only between sites with like neighbours, and to about 0.03 electron. A positive imbalance makes Vzz more positive, but uneven p orbitals, which aren't counted, often outweigh it.", "Vzz at other sites: W1 −2.01, W2 −2.62, W3 −1.03.", "At another element's site that isn't called unsure, a coarser mesh of k-points may change the gradient by up to a quarter, or by 0.04 × 10²¹ V/m² where it is small."]}, "run_times": {"this_property": ["r²SCAN single point with electric field gradients, 2 runs (12 atoms): 9 s (480 k-points) and 30 s (960 k-points) on 16 vCPUs.", "r²SCAN single point (12 atoms, 480 k-points): 35 s on 16 vCPUs (Intel Xeon).", "Together these used 20 vCPU-minutes."]}}